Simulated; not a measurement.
{"formula": "TlPb2InF8", "space_group": "P2/m", "property": "refractive index and optical absorption", "method": {"name": "r²SCAN by independent particles, moved to HSE06's gap, without excitons, local fields, phonons or spin–orbit coupling", "program": "dft", "known_error": "In our tests on 54 crystals with direct gaps over 1.2 eV, it missed the refractive index measured below the gap by 3% on average, while Abbe numbers were about a quarter too high, and absorption near the edge was often only half the measured."}, "notes": ["If p, d or f levels of Tl and Pb form a band edge, spin–orbit coupling mixes them, which can brighten a weak or forbidden transition, though not one that parity forbids, and can shrink the spread between polarisations.", "The onsets share the error of HSE06's gap. In our tests on ten halides of Tl or Pb, HSE06 without spin–orbit coupling missed the measured gap by 0.3 eV on average, either way.", "In our tests on five halides of Tl or Pb, HSE06's gap with the coupling was 0.4 to 1.0 eV narrower than the measured one.", "Coordinates of k are in the reciprocal axes of the conventional cell.", "The remaining notes are on the crystal's structure and ground state.", "Without spin–orbit coupling, the gap in r²SCAN of a halide of Tl or Pb is typically about 10% too narrow.", "With spin–orbit coupling a gap in r²SCAN is usually too narrow, so it needn't be nearer the real one than the gap without."], "caution": "Some of these results are doubtful; see the notes after them.", "values": {"refractive_index_at_long_wavelengths": 1.77, "electronic_permittivity": 3.14, "refractive_index_at_589_nm": 1.81, "refractive_index_at_589_nm_by_polarisation": {"at 30° from a": 1.78, "along b": 1.82, "at 37° from c": 1.82}, "birefringence_at_long_wavelengths": 0.037, "birefringence_at_589_nm": 0.042, "abbe_number": 31, "onset_of_direct_absorption_at_1_per_μm_eV": 4.68, "onset_above_band_gap_eV": 0.34, "onset_of_direct_absorption_at_10_per_μm_eV": 5.37, "direct_absorption_at_589_nm_per_μm": 0, "efficiency_of_an_ideal_solar_cell_0.5_μm_thick_by_direct_absorption_percent": 0.0}, "structure": {"cell": {"a": 4.338, "b": 8.113, "c": 5.766, "beta": 97.55}, "sites": [["Tl", "1a", 0, 0, 0], ["Pb", "2l", 0.5, 0.2524, 0.5], ["In", "1b", 0, 0.5, 0], ["F", "2m", 0.4467, 0, 0.7172], ["F", "2n", 0.4349, 0.5, 0.2103], ["F", "4o", 0.0457, 0.3055, 0.7593]], "relaxed_in": "r²SCAN", "starting_structure": "a calculated one from the Alexandria database"}, "ground_state": {"method": "r²SCAN", "program": "dft", "energy_above_hull_meV_per_atom": 58, "magnetic_order": "none"}, "notes_on_the_results": {"notes": ["Every transition is moved up by 0.71 eV, which makes the least direct gap 4.47 eV, as in HSE06. The band gap in HSE06 is 4.34 eV, and without phonons nothing is absorbed between the two.", "The transition across r²SCAN's least direct gap, at the zone-boundary point k = (0.5, 0.5, 0), is weak: its Kane energy 2|p|²/m is 0.28 eV, as a mean over polarisations. The first transition at that point whose mean Kane energy is 1 eV or more lies 0.88 eV higher.", "Some polarisation reaches 1 per μm at 4.50 eV, and at 5.03 eV all of them do, a spread of 0.53 eV. The first polarisation lies along b and the last at 3° from a, 90° apart.", "Up to 11 eV, the mean ε₂, smoothed by 0.1 eV, has peaks of 2.8 at 5.9 eV and 4.2 at 8.3 eV.", "Spin–orbit coupling, which is left out, narrows the least direct gap by 0.23 eV, and may move the onsets by as much."]}, "run_times": {"this_property": ["HSE06 single point with band energies (12 atoms, 45 k-points, bands at 8 k-points): 18 s on 16 vCPUs (Intel Xeon).", "r²SCAN single point with independent-particle optics (12 atoms, 80 k-points, 40-point k-mesh for the optics, 97 bands, k·p interpolation between the k-points): 61 s on 4 vCPUs (Intel Xeon).", "r²SCAN single point with independent-particle optics (12 atoms, 80 k-points, 1 k-point for the optics, 23 empty bands): 22 s on 4 vCPUs (Intel Xeon).", "Together these used 10 vCPU-minutes."]}}